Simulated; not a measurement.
{"formula": "Hf2Nb2Au", "space_group": "I4/mmm", "property": "Mössbauer parameters", "of": {"nucleus": "197Au"}, "method": {"name": "r²SCAN", "program": "dft", "known_error": "Those of linear gold(I) were 11 to 38% too small, and those of square-planar gold(III) up to 1.9 mm/s off, most of all where the measured one is near zero."}, "notes": ["Spin–orbit coupling is left out, which can move the gradients at and beside Hf and Au. In our tests it moved some heavy elements' by next to nothing, and Bi's in Bi₂Se₃ by over half.", "The line was fitted to shifts from −1.47 to +2.45 mm/s, so one outside that range may be further off."], "values": {"sites": {"Au": {"isomer_shift_mm_per_s": null, "quadrupole_splitting_mm_per_s": -2.38, "Vzz_1e21_V_per_m2": -22.4, "asymmetry": 0, "Vzz_axis": "along c"}}}, "structure": {"cell": {"a": 3.387, "c": 16.691}, "sites": [["Hf", "4e", 0, 0, 0.3977], ["Nb", "4e", 0, 0, 0.2047], ["Au", "2a", 0, 0, 0]], "relaxed_in": "r²SCAN", "starting_structure": "a guess, made by putting other elements into another crystal's structure, and relaxing or resizing it with learned potentials"}, "ground_state": {"method": "r²SCAN", "program": "dft", "energy_above_hull_meV_per_atom": 3, "magnetic_order": "none"}, "notes_on_the_results": {"notes": ["The parameters are for atoms at rest. Velocities are for the γ ray of 77.3 keV. The splitting has the sign of eQVzz, for the ground level's tabulated quadrupole moment Q of +547 mb (Stone, IAEA, INDC(NDS)-0833, 2021).", "At Au the isomer shift comes out as +5.75 mm/s.", "By Löwdin's projections in the DFT code, Au's d orbitals hold 9.49 electrons, and dxy + dx²−y² − (dxz + dyz)/2 − dz² is +0.03, with z along the axis of Vzz. These counts move charge from anions to cations, so they compare only between sites with like neighbours, and to about 0.03 electron. A positive imbalance makes Vzz more positive, but uneven p orbitals, which aren't counted, often outweigh it.", "The isomer shift is against a source in Pt, from the density at the nucleus by a straight line that is fitted to the measured shifts of 12 sites. It misses those by nearly a fifth of their range, so the shift isn't given as a value."]}, "run_times": {"this_property": ["r²SCAN single point with electric field gradients (5 atoms, 4,608 k-points): 86 s on 4 vCPUs (Intel Xeon).", "r²SCAN single point with electric field gradients on a coarser k-mesh as a check (5 atoms, 2,048 k-points): 50 s on 4 vCPUs (Intel Xeon).", "r²SCAN single point (5 atoms, 1,125 k-points): 16 s on 4 vCPUs (AMD EPYC).", "Together these used 10 vCPU-minutes."]}}